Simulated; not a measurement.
{"series": "Capture at the levels of H_i in bulk 2H-MoS₂", "what_changes": "the charge", "about": "These values are gathered from the members' own records, and the series may have further members that aren't given here. A pair of members is compared in the methods that have both. The methods disagree on it if two put it in opposite orders, each by more than any stated margin, and it's otherwise too close to tell if one is within that margin. Signs are counted likewise. A percentage is null where the mean size is within the margin. Agreement between methods doesn't show that they're right.", "quantities": [{"quantity": "the level above the valence band, in eV", "methods_and_checks": ["DFT, in supercells of 120 to 224 sites, with the screened hybrid HSE06, r²SCAN with 1/ε∞ of exact exchange (DD-r²SCAN), the middle-range hybrid HISS and plain r²SCAN. Each has its own band edges and its own curves, along the line between the two charges' minima. A small v is a vacancy. HSE06's levels passed their lab check, missing 55 measured ones, mostly in Si, Ge and GaN, by 0.13 eV on average (10% of the gap), while HISS's and r²SCAN's failed it. HSE06's differences within a host missed by 0.14 eV, nearly their own mean size, its only three in oxides were about 0.4 eV too shallow, and no gate oxide or silicon nitride was checked."], "members": [{"member": "(+1/0)", "note": "Its own record has further notes.", "HSE06": 0.91, "DD-r²SCAN": 0.85, "HISS": 0.92, "r²SCAN": 0.66}, {"member": "(0/-1)", "note": "It's outside the gap in HISS.", "HSE06": 1.15, "DD-r²SCAN": 1.12, "HISS": 1.33, "r²SCAN": 0.85}], "agreement": {"margin": 0.03, "all methods": {"on_each_member's_sign": {"agree": 2, "disagree": 0}, "on_each_pair's_order": {"disagree": 0}}, "DD-r²SCAN against HSE06": {"on_each_member's_sign": {"agree": 2, "disagree": 0}, "on_each_pair's_order": {"disagree": 0}, "mean_difference": -0.045, "mean_absolute_difference_as_percent_of_the_mean_size": 4.4, "mean_absolute_difference_in_changes_between_members_as_percent_of_their_mean_size": 12.5}, "HISS against HSE06": {"on_each_member's_sign": {"agree": 2, "disagree": 0}, "on_each_pair's_order": {"disagree": 0}, "mean_difference": 0.095, "mean_absolute_difference_as_percent_of_the_mean_size": 9.2, "mean_absolute_difference_in_changes_between_members_as_percent_of_their_mean_size": 70.8}, "r²SCAN against HSE06": {"on_each_member's_sign": {"agree": 2, "disagree": 0}, "on_each_pair's_order": {"disagree": 0}, "mean_difference": -0.275, "mean_absolute_difference_as_percent_of_the_mean_size": 26.7, "mean_absolute_difference_in_changes_between_members_as_percent_of_their_mean_size": 20.8}}}, {"quantity": "the mean of the two charges' relaxation energies, in eV", "methods_and_checks": ["DFT, in supercells of 120 to 224 sites, with the screened hybrid HSE06, r²SCAN with 1/ε∞ of exact exchange (DD-r²SCAN), the middle-range hybrid HISS and plain r²SCAN. Each has its own band edges and its own curves, along the line between the two charges' minima. A small v is a vacancy. These missed their lab check: 20 in HSE06, mostly in GaN, were too large by 0.17 eV on average (53% of their mean), as an offset and not a factor, though changes within a host were good to 28%."], "members": [{"member": "(+1/0)", "note": "Its own record has further notes. DD-r²SCAN's and r²SCAN's rest on an extended curve.", "HSE06": 0.53, "HISS": 0.51}, {"member": "(0/-1)", "HSE06": 0.12, "DD-r²SCAN": 0.1, "HISS": 0.13, "r²SCAN": 0.09}]}, {"quantity": "the classical barrier to capturing an electron, in eV, where the level is in the gap and the curves give one under 2.5", "methods_and_checks": ["DFT, in supercells of 120 to 224 sites, with the screened hybrid HSE06, r²SCAN with 1/ε∞ of exact exchange (DD-r²SCAN), the middle-range hybrid HISS and plain r²SCAN. Each has its own band edges and its own curves, along the line between the two charges' minima. A small v is a vacancy. These missed their lab check: half of 16 in HSE06 were 0.12 to 2.3 eV where the measured activation energy is under 0.09, so a high one doesn't show that the real capture is slow."], "members": [{"member": "(+1/0)", "note": "Its own record has further notes. HSE06's is not found, as the level stops moving. DD-r²SCAN's and r²SCAN's rest on an extended curve.", "DD-r²SCAN": 0.01, "r²SCAN": 0.03}, {"member": "(0/-1)", "note": "HSE06's, DD-r²SCAN's and r²SCAN's rest on an extended curve.", "HSE06": 0.0, "DD-r²SCAN": 0.04, "r²SCAN": 0.01}], "agreement": {"margin": 0.03, "all methods": {"on_each_member's_sign": {"agree": 0, "disagree": 0, "too_close_to_tell": 2}, "on_each_pair's_order": {"agree": 0, "disagree": 0}}, "r²SCAN against DD-r²SCAN": {"on_each_member's_sign": {"agree": 0, "disagree": 0, "too_close_to_tell": 2}, "on_each_pair's_order": {"agree": 0, "disagree": 0}, "mean_difference": -0.005, "mean_absolute_difference_as_percent_of_the_mean_size": null, "mean_absolute_difference_in_changes_between_members_as_percent_of_their_mean_size": null}}}]}